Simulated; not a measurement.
{"property": "capture of carriers at a defect's level", "host": "monoclinic HfO₂", "formula": "HfO2", "space_group": "P2_1/c", "defect": "Y on a site of Hf next to a vacancy of O", "symbol": "Y_Hf–v_O", "level": "(+1/0)", "lies_on": "site 2 of O's 2 kinds (3 Hf at a mean 2.08 Å in the crystal)", "series": ["Capture at the levels of Y_Hf–v_O in monoclinic HfO₂", "Capture at the (+1/0) level of Y_Hf in monoclinic HfO₂, alone and with a neighbouring defect", "Capture at the (+1/0) level of v_O in monoclinic HfO₂, alone and with a neighbouring defect"], "method": "Every value is calculated by DFT, and not measured, in our plane-wave PAW DFT code. Each is under its method's name: the screened hybrid HSE06; DD-r²SCAN, which is r²SCAN with a share of 1/ε∞ = 0.22 of unscreened exact exchange; the middle-range hybrid HISS; or plain r²SCAN, whose gap is too narrow. The cell has 144 sites, on r²SCAN's lattice, with one mean-value k-point and smooth cutoffs centred on 510 eV (HSE06 and HISS) and 540 eV (DD-r²SCAN and r²SCAN). Each charge's start came from a search of many sites, shapes and spins in r²SCAN and HSE06, on an earlier build. HSE06 relaxed those starts. To find two states that a downhill path joins, one charge's structure is then given the other charge and relaxed. Each method relaxed both states at those spins, and followed each along the line through the minima, with closed shells kept unpolarised. Lower electronic states were searched for at both minima's structures, and not at the other points. The points take a looser SCF tolerance than the default, which moved a test's energy by under 0.2 meV. Where the carrier leaves its orbital on the defect, the difference of the two curves is extended as a straight line. Levels have Kumagai and Oba's correction (Phys. Rev. B 89, 195205), and count from that method's own band edges. The ions beyond the cell are added, as a second vibration that a point charge displaces, to the relaxation energies, Huang–Rhys factors, light, barriers and cross-sections. Cross-sections follow Alkauskas, Yan and Van de Walle (Phys. Rev. B 90, 075202), on each method's anharmonic curves. All take HSE06's electron–phonon coupling with the bands within 26 meV of the edge, uncorrected for the cell's charge, and a point charge's Sommerfeld factor at HSE06's harmonic mean mass. That analysis is by our own code. There is no spin–orbit coupling, dispersion term, vibrational entropy or narrowing of the gap by vibrations.", "lab_check": {"result": "This kind missed most of the marks that were set before it was compared with measurements. Only its levels passed. The figures are HSE06's, mostly for Si, Ge and GaN, and no gate oxide or silicon nitride was checked.", "levels": "Passed in HSE06 and DD-r²SCAN, and missed in the other two. 55 of 57 were found, and missed by 0.13 eV on average (10% of the gap), and by up to 0.67. DD-r²SCAN's missed by 0.13, HISS's by 0.18 and r²SCAN's by 0.28. Differences within a host missed by 0.14 eV, which is 90% of their mean size, though those over 0.2 eV had the right sign in 93% of pairs. The only three in oxides (Ga₂O₃ and ZnO) were all about 0.4 eV too shallow (34 to 71% of their depth). HSE06's gaps of GaN and AlN are 8% too narrow, and the other hybrids' 5 to 16% too wide. Oxides' gaps may be further off.", "relaxation_energies": "Missed. 20 were too large by 0.17 eV on average (53% of the measured mean), as an offset and not a factor, and the other hybrids' were larger still. In GaN about 0.07 eV of that comes from how the measured ones are defined. Changes within a host were good to 28%, and those over 0.1 eV had the right sign in 96% of pairs. Ten phonon energies were 37% too low, largely as they leave out the ions beyond the cell.", "light": "Missed. All 16 energies were too low, by 0.45 eV on average (17%; DD-r²SCAN's missed by 12% and HISS's by 11%) and by up to 1.3 in ZnO, though changes over 0.2 eV within a host all had the right sign. Ten widths in GaN were within 11% on average, but their order was unreliable.", "cross_sections": "Missed badly. 30 of 44 got a value. The 16 that release under three times their relaxation energy were off by a median factor of 10, and by up to 10⁵. The other 14 were off by a median factor of about 6,000, and by up to 10¹⁰ or more, nearly all too low, as were all 7 at attractive centres.", "barriers": "Missed. The cross-sections' own had a value for only 11, which missed by 0.02 eV on average, or as much as their size. Of the 16 classical barriers on the curves, 8 were under 0.1 eV, and the rest were 0.12 to 2.3 eV. So a high barrier or a small cross-section here doesn't show that the real capture is slow."}, "known_error": "A random sample, of 69 levels of 25 defects, was repeated in HSE06 in a cell about twice as large, at one k-point. In gaps over 2 eV the levels moved by 0.3% of the gap on average, the relaxation energies by 1.5% of their mean and the barriers by 5% of theirs. In narrower gaps those were 1.3%, 7% and 27%, the last mostly in a few cases. Cross-sections typically moved under twofold, but at worst by over 10⁵ (in Ge). By the later, fuller set of those repeats, about one in nine distances between the minima, and one in seven Huang–Rhys factors, moved by 10% or more. Searching 26 crossings in all coordinates changed their barriers by about 20% of their mean, and lowered 5 by over 0.1 eV. In a small cell, VASP's HSE06 repeated 172 sums of the two relaxation energies to 0.3% of their mean in the wider gaps, and to 0.5% in the narrower. In one more it ended in another electronic state, and was 55% higher. A barrier that rests on an extended curve is rough. Searching 61 defects again, with three times the random moves, found a lower state at 7 of their 183 stable charges (4%).", "definitions": "Q is the mass-weighted distance along the straight line from the higher charge's minimum (x = 0) to the lower's (x = 1). A charge's relaxation energy is its energy at the other's structure above its own minimum. Its phonon energy is from the cell's curvature along Q about that minimum, and its Huang–Rhys factor counts the phonons in its relaxation. A barrier on the curves is the least classical energy at which the two states meet, with the carrier at its band's edge. Tunnelling or a crossing off the line can make a real activation energy far lower, and a repulsive centre's field adds to it. Marcus's is (released − λ)²/4λ, for the mean relaxation energy λ, where the two are within twofold. A capture is inverted if it releases more than the final charge's relaxation energy. Light's energies are vertical ones, between the level and that band's edge. They're given where they lie in the gap and both charges keep the carrier on the defect, and don't show that it glows. A width is at half height, for a Gaussian. It takes one vibration along the line for all those in the cell, and so is narrower than they would give wherever soft and stiff ones both take part. A cross-section is for direct capture by many phonons alone, into one final structure, and is the coefficient over √(3kT/m), with the density-of-states mass. It leaves out capture through excited or hydrogen-like states, other vibrations, Auger capture and light, so a real one can be far larger. The carrier is taken to be in its band, though many oxides trap holes by themselves. A host's atom between the sites, with an empty site beside it, has sometimes just swung aside by about 1 Å, with its bonds whole. A small v is a vacancy.", "notes_with_values_in_HSE06_unless_they_name_another_method": ["In this host HSE06 traps a hole with no defect, about 0.11 eV from its band's edge. So a defect binds one only by as much as its level is deeper than that.", "Some of these results are doubtful; see the notes after them."], "band_gap_eV": {"HSE06": 5.72, "DD-r²SCAN": 6.58, "HISS": 6.58, "r²SCAN": 4.59}, "level_above_valence_band_eV": {"HSE06": 3.93, "DD-r²SCAN": 4.33, "HISS": 4.54, "r²SCAN": 3.11}, "distance_between_the_minima_u½Å": {"HSE06": 3.43, "DD-r²SCAN": 3.42, "HISS": 3.44, "r²SCAN": 3.38}, "longest_move_of_an_atom_Å": {"HSE06": 0.27, "DD-r²SCAN": 0.28, "HISS": 0.28, "r²SCAN": 0.26}, "part_of_each_relaxation_energy_from_ions_beyond_the_cell_eV": 0.28, "states": [{"charge": 1, "net_spin_μB": 0, "structure_in_HSE06": "One Y lies on a 7-fold site of Hf, with 6 O at 2.14 to 2.30 Å. A 3-fold site of O is empty, 2.14 Å from the Y.", "relaxation_energy_eV": {"HSE06": 1.29, "DD-r²SCAN": 1.33, "HISS": 1.38, "r²SCAN": 1.22}, "phonon_energy_meV": {"HSE06": 27, "DD-r²SCAN": 27, "HISS": 28, "r²SCAN": 26}, "Huang_Rhys_factor": {"HSE06": 41.0, "DD-r²SCAN": 42.0, "HISS": 43.0, "r²SCAN": 39.0}}, {"charge": 0, "net_spin_μB": 1, "structure_in_HSE06": "One Y lies on a 7-fold site of Hf, with 6 O at 2.15 to 2.33 Å. A 3-fold site of O is empty, 2.03 Å from the Y.", "relaxation_energy_eV": {"HSE06": 1.31, "DD-r²SCAN": 1.36, "HISS": 1.41, "r²SCAN": 1.23}, "phonon_energy_meV": {"HSE06": 28, "DD-r²SCAN": 29, "HISS": 29, "r²SCAN": 28}, "Huang_Rhys_factor": {"HSE06": 40.0, "DD-r²SCAN": 41.0, "HISS": 42.0, "r²SCAN": 38.0}}], "electron_capture": {"reaction": "Y_Hf–v_O(+1) + e⁻ → Y_Hf–v_O(0)", "centre": "attractive", "energy_released_eV": {"HSE06": 1.79, "DD-r²SCAN": 2.25, "HISS": 2.04, "r²SCAN": 1.48}, "barrier_rests_on_an_extended_curve_in": "HSE06 and r²SCAN", "barrier_on_the_curves_eV": {"HSE06": 0.05, "HISS": 0.08, "r²SCAN": 0.01}, "Marcus's_barrier_eV": {"HSE06": 0.05, "DD-r²SCAN": 0.15, "HISS": 0.07, "r²SCAN": 0.01}, "emitted_light_eV": {"HSE06": 0.48, "DD-r²SCAN": 0.89, "HISS": 0.63, "r²SCAN": 0.25}, "its_width_at_0_K_eV": {"DD-r²SCAN": 0.53}, "absorbed_light_that_frees_the_carrier_eV": {"HSE06": 3.09, "DD-r²SCAN": 3.59, "HISS": 3.42, "r²SCAN": 2.7}, "doubts_on_the_cross_section": "A value over 2.7e-14 cm² passes what s-wave scattering allows at 300 K, so it only shows that the capture is very fast.", "direct_multiphonon_cross_section_at_300_K_cm²": {"HSE06": 2e-14, "DD-r²SCAN": 8.9e-16, "HISS": 8.7e-15, "r²SCAN": 5.1e-14}, "its_range_among_the_hybrids_in_decades": 1.4, "in_HSE06": {"coupling_eV_per_u½Å": 0.015, "coupling_taken_at": "Y_Hf–v_O(0)", "Sommerfeld_factor_at_300_K": 10.0, "coefficient_at_300_K_cm³_per_s": 1.9e-07, "cross_section_cm²": {"150 K": 2.7e-14, "450 K": 1.8e-14}, "its_activation_energy_near_300_K_eV": -0.01}}, "hole_capture": {"reaction": "Y_Hf–v_O(0) + h⁺ → Y_Hf–v_O(+1)", "centre": "neutral", "energy_released_eV": {"HSE06": 3.93, "DD-r²SCAN": 4.33, "HISS": 4.54, "r²SCAN": 3.11}, "Marcus's_barrier_eV": {"HSE06": 1.32, "DD-r²SCAN": 1.65, "HISS": 1.77, "r²SCAN": 0.72}, "emitted_light_eV": {"HSE06": 2.63, "DD-r²SCAN": 2.99, "HISS": 3.16, "r²SCAN": 1.89}, "its_width_at_0_K_eV": {"HSE06": 0.52, "DD-r²SCAN": 0.53, "HISS": 0.54, "r²SCAN": 0.51}, "absorbed_light_that_frees_the_carrier_eV": {"HSE06": 5.24, "DD-r²SCAN": 5.69, "HISS": 5.95, "r²SCAN": 4.34}, "doubts_on_the_cross_section": "In HSE06 the capture releases over three times its relaxation energy, where one vibration gives far too little, and other routes usually take over.", "direct_multiphonon_cross_section_at_300_K_cm²": {"HSE06": "under 1e-24", "DD-r²SCAN": "under 1e-24", "HISS": "under 1e-24", "r²SCAN": 1.9e-23}, "in_HSE06": {"coupling_eV_per_u½Å": 0.0081, "coupling_taken_at": "Y_Hf–v_O(+1)", "Sommerfeld_factor_at_300_K": 1.0}}, "agreement_between_methods": {"the_level_lies": {"in the gap's upper half": "HSE06, DD-r²SCAN, HISS and r²SCAN"}, "the_lower_barrier_on_the_curves_is": {"the electron's": "HSE06, DD-r²SCAN, HISS and r²SCAN"}, "the_electron's_capture_is": {"inverted": "HSE06, DD-r²SCAN, HISS and r²SCAN"}, "the_hole's_capture_is": {"inverted": "HSE06, DD-r²SCAN, HISS and r²SCAN"}, "range_of_λ_among_the_hybrids_as_percent_of_its_mean": 7}, "atoms_in_HSE06": {"orbital_that_takes_the_carrier": "By Löwdin's projections at x = 0.5 and one k-point, which can make like atoms differ, it has 25% on Y1 (mostly d), 25% on Hf2 (mostly d) and 24% on Hf1 (mostly d), and 3% on the half of the atoms that is furthest from the defect.", "bonds_and_near_distances_that_change_most_Å_from_+1_to_0": ["Hf2–Hf1 3.806 → 3.558", "Hf1–Y1 4.191 → 3.956", "Hf4–O1 2.415 → 2.207", "Hf2–Y1 3.547 → 3.391", "O12–Hf1 2.025 → 2.136", "O6–Y1 2.250 → 2.326", "O4–Y1 2.201 → 2.267", "Hf2–O11 2.018 → 2.080", "O1–Hf3 2.349 → 2.295"], "shortest_distances_between_a_vacancy's_neighbours_Å": ["Hf–Y 3.55 → 3.39 (3.31 in the perfect crystal)", "Hf–Hf 3.81 → 3.56 (3.41 in the perfect crystal)", "Hf–Y 4.19 → 3.96 (3.91 in the perfect crystal)"], "columns": "atom | place at x = 0, in Å from the defect's middle | move to x = 1, in Å | moments at x = 0 and 1, in μB | Bader charges likewise", "nearest_atoms": ["Y1 | -0.91 0.54 -0.16 | 0.10 -0.05 0.03 | 0.00 0.21 | 2.24 2.17", "O1 | 2.85 -0.97 0.94 | 0.25 -0.05 0.10 | 0.00 0.04 | -1.43 -1.45", "O2 | 0.45 2.03 -0.90 | -0.02 0.05 0.01 | 0.00 0.01 | -1.38 -1.38", "O3 | -1.55 -1.00 -1.59 | 0.01 -0.01 0.00 | 0.00 0.00 | -1.41 -1.42", "O4 | -2.44 1.71 0.92 | 0.01 -0.02 0.00 | 0.00 0.00 | -1.41 -1.41", "O5 | 0.00 1.16 1.78 | -0.01 0.02 0.06 | 0.00 0.02 | -1.38 -1.38", "O6 | -1.99 1.63 -1.80 | 0.02 -0.01 0.00 | 0.00 0.00 | -1.41 -1.41", "Hf1 | 2.20 -2.22 -0.65 | -0.06 0.11 0.08 | 0.00 0.26 | 2.73 2.51", "O7 | -1.95 -1.07 1.11 | -0.01 -0.01 0.00 | 0.00 0.00 | -1.41 -1.41", "Hf2 | 1.69 0.22 2.23 | -0.01 -0.07 -0.09 | 0.00 0.24 | 2.73 2.46", "O8 | 1.23 -1.19 -2.19 | 0.04 -0.10 -0.12 | 0.00 0.03 | -1.39 -1.39", "O9 | 0.34 -3.02 -0.73 | 0.00 -0.04 -0.04 | 0.00 0.02 | -1.38 -1.38", "O10 | 0.49 -1.38 2.70 | 0.00 -0.03 0.02 | 0.00 0.02 | -1.38 -1.38", "Hf3 | 4.28 0.55 -0.13 | 0.02 0.00 0.01 | 0.00 0.01 | 2.77 2.77", "O11 | 2.33 1.61 3.54 | -0.01 -0.02 -0.04 | 0.00 0.01 | -1.39 -1.40", "Hf4 | 3.86 -2.51 2.50 | 0.00 0.02 -0.01 | 0.00 0.01 | 2.77 2.77", "O12 | 3.17 -3.61 -1.77 | -0.03 0.02 0.02 | 0.00 0.01 | -1.39 -1.40"]}, "curves_in_HSE06": {"columns": "x | Q in u½Å | the cell's energy in eV above its own minimum, of Y_Hf–v_O(+1) | of Y_Hf–v_O(0). Brackets mark a point that the curve leaves out, as one charge's electrons are changing their state there or before it, and a dash one that wasn't obtained.", "points": ["-1.57 | -5.39 | 2.608 | –", "-1.16 | -3.98 | 1.406 | –", "-0.77 | -2.63 | 0.604 | (2.358)", "-0.37 | -1.28 | 0.141 | (1.786)", "0.00 | 0.00 | 0.000 | 1.029", "0.25 | 0.86 | 0.063 | 0.596", "0.50 | 1.71 | 0.253 | 0.271", "0.75 | 2.57 | 0.568 | 0.069", "1.00 | 3.43 | 1.010 | 0.000", "1.36 | 4.65 | 1.863 | 0.148", "1.72 | 5.89 | 2.990 | 0.609", "2.08 | 7.13 | 4.397 | 1.408", "2.45 | 8.41 | 6.141 | 2.608"]}, "host_crystal": {"primitive_cell_Å": ["5.1136 0.0000 -0.0068", "0.0000 5.1816 0.0000", "-0.8647 0.0000 5.2237"], "supercell_matrix": [[-1, 2, -1], [1, 2, 1], [2, -1, -1]], "nearest_image_Å": 12.4, "means_over_directions_in_r²SCAN": {"optical_permittivity": 4.55, "static_permittivity": 17.6, "mean_longitudinal_optical_phonon_meV": 83}, "masses_of_one_band_and_valley_in_HSE06": {"electron": {"density_of_states": 1.6, "harmonic_mean": 1.3}, "hole": {"density_of_states": 3.1, "harmonic_mean": 2.7}}}, "notes_on_the_results": {"notes_with_values_in_HSE06_unless_they_name_another_method": ["This Y_Hf–v_O(0) lies 0.03 eV above the lowest that was found at that charge. The level between the two charges' lowest states is at 3.89 eV from the valence band's edge."]}, "run_times": ["HSE06 relaxation and search for lower electronic states in our DFT code, 3 runs (143 atoms): 30 to 34 s each on one H100.", "HSE06 in our DFT code: both charges' relaxations, the points of both curves, and the searches for lower electronic states (143 atoms): 242 s on one H100.", "HSE06 relaxation of the perfect supercell, and band edges in the primitive cell, in our DFT code (144 atoms): 19 s on one H200.", "HSE06 electron–phonon couplings with the band edges in our DFT code (143 atoms): 158 s on one H100.", "DD-r²SCAN in our DFT code: both charges' relaxations, the points of both curves, and the searches for lower electronic states (143 atoms): 260 s on one H100.", "DD-r²SCAN relaxation of the perfect supercell, and band edges in the primitive cell, in our DFT code (144 atoms): 17 s on one H200.", "HISS in our DFT code: both charges' relaxations, the points of both curves, and the searches for lower electronic states (143 atoms): 251 s on one H100.", "HISS relaxation of the perfect supercell, and band edges in the primitive cell, in our DFT code (144 atoms): 49 s on one H200.", "r²SCAN in our DFT code: both charges' relaxations, the points of both curves, and the searches for lower electronic states (143 atoms): 1,166 s on 32 vCPUs (Intel Xeon 6975P-C).", "r²SCAN relaxation of the perfect supercell, and band edges in the primitive cell, in our DFT code (144 atoms): 20 s on 32 vCPUs (AMD EPYC)."]}